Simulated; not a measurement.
{"formula": "AuIrSe2", "space_group": "R-3m", "property": "Bader charges", "method": {"name": "r²SCAN, with Bader's analysis of the density", "program": "our DFT code", "known_error": "In our tests on over 100 crystals, our DFT code's and VASP's mean charges of an element differed by 0.01 e in the median, and by about 0.3 e at most, in perchlorates, where our DFT code's match a calculation with all the electrons."}, "notes": ["A Bader charge is not an oxidation state: in a salt it's usually smaller, and in an alloy it also counts how the atoms share the space.", "Our own script averages the atoms' charges, and gives any maximum of the density on a bond between two like atoms of a non-metal or metalloid to those atoms.", "The values leave out spin–orbit coupling."], "structure": {"cell": {"a": 3.751, "c": 21.899}, "sites": [["Au", "3a", 0, 0, 0], ["Ir", "3b", 0, 0, 0.5], ["Se", "6c", 0, 0, 0.1107]], "relaxed_in": "r²SCAN", "starting_structure": "a calculated one from the Alexandria database"}, "values": {"mean_charges_e": {"Au": 0.03, "Ir": 0.29, "Se": -0.16}, "mean_basin_volumes_Å3": {"Au": 29.8, "Ir": 17.6, "Se": 20.8}}, "ground_state": {"method": "r²SCAN", "program": "our DFT code", "energy_above_hull_meV_per_atom": 36, "magnetic_order": "none"}, "notes_on_the_results": {"notes": ["The remaining notes are on the crystal's structure and ground state.", "At its size, the gap in r²SCAN is typically 20 to 40% too narrow, by our tests, and can be under half the real one."]}, "run_times": {"this_property": ["Our DFT code, r²SCAN single point with Bader charges (4 atoms, 400 k-points): 9 s on 4 vCPUs (AMD EPYC)."]}}